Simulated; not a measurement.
{"formula": "Ba2YCu3O7", "space_group": "Pmmm", "property": "sound speeds, the Debye temperature, and rough estimates of the thermal conductivity", "method": {"name": "Christoffel's equation for sound, starting from the crystal as relaxed in vdW-DF-cx", "program": "VASP 6.6.1", "run_in": "vdW-DF-cx", "by_quantity": ["Debye temperature, longitudinal speed of sound, transverse speed of sound: vdW-DF-cx, from the elastic constants"], "in_general": "The elastic constants, from strained cells in the ground state's own method, give the speeds and the Debye temperature. Cahill's model gives the conductivity of a glass, and Slack's formula a rough one for the crystal, with no scattering calculated and the anharmonicity guessed from Poisson's ratio. In our test on 51 measured crystals, with r²SCAN's elastic constants, Slack's was typically off by a factor of 2.6, either way. The ground state's own program gives the stresses. Our own scripts fit the elastic constants to them, and apply the published formulas."}, "structure": {"cell": {"a": 3.797, "b": 3.881, "c": 11.518}, "sites": [["Ba", "2q", 0, 0, 0.3186], ["Y", "1a", 0, 0, 0], ["Cu", "1h", 0.5, 0.5, 0.5], ["Cu", "2t", 0.5, 0.5, 0.1478], ["O", "1d", 0.5, 0, 0.5], ["O", "2r", 0, 0.5, 0.1219], ["O", "2s", 0.5, 0, 0.1233], ["O", "2t", 0.5, 0.5, 0.3379]], "relaxed_in": "vdW-DF-cx", "starting_structure": "a measured one from the Crystallography Open Database"}, "values": {"longitudinal_sound_speed_of_a_polycrystal_in_km/s": 5.72, "shear_sound_speed_of_a_polycrystal_in_km/s": 3.1, "Debye_mean_of_the_sound_speeds_in_km/s": 3.44, "highest_sound_speed_in_any_direction_in_km/s": 6.51, "lowest_sound_speed_in_any_direction_in_km/s": 2.69, "acoustic_impedance_of_a_polycrystal_in_MRayl": 37.3, "Debye_temperature_from_the_elastic_constants_in_K": 434, "least_lattice_thermal_conductivity_at_300_K_by_Cahill's_model_in_W/(m_K)": 1.04, "lattice_thermal_conductivity_at_300_K_by_Slack's_formula_in_W/(m_K)": null}, "notes_on_the_results": {"notes": ["Sound, from the elastic constants by VASP's vdW-DF-cx: in a polycrystal 5.72 km/s lengthwise and 3.10 in shear, from a bulk modulus of 129 GPa, a shear modulus of 62.8 GPa and a density of 6.52 g/cm³. Its acoustic impedance is 37.3 MRayl.", "The three waves' speeds in km/s are 5.99, 3.71 and 2.69 along a; 6.25, 3.71 and 2.92 along b; 5.18, 2.92 and 2.69 along c. Over all directions they range from 2.69 to 6.51.", "Debye temperature: 434 K, from a mean speed of 3.44 km/s, which is over the single crystal's directions and weights the slowest waves most.", "Cahill's model gives 1.04 W/(m K) at 300 K for the conductivity that its lattice would have as a glass, which is roughly the least that it could have.", "In vdW-DF-cx it is a metal, whose electrons carry and scatter heat, so Slack's estimate is left out."]}, "run_times": {"this_calculation": ["The learned potential PET-OMat, finite-difference Hessian to precondition DFT's relaxation, 6 runs (13 atoms): 12 to 13 s each on 4 vCPUs (AMD EPYC), summing to 73 s.", "VASP, vdW-DF-cx relaxation in a fixed cell for the elastic constants, 6 runs (13 atoms, 1,125 k-points, 3 steps): 22 to 32 min each on 16 vCPUs (AMD EPYC), summing to 2.6 h.", "Together these used 41 vCPU-hours."]}}